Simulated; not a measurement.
{"material": "amorphous Mg₀.₆P₀.₄O₁.₆ on monolayer WS₂", "family": "amorphous insulators on monolayer channels", "design": {"channel": "WS2", "host": "Mg", "guest": "P", "share": 0.4, "nitrogen": 0}, "what": "one cell of amorphous Mg₀.₆P₀.₄O₁.₆", "formula": "Mg27O72P18", "method": "Quenched from the melt with the learned potential PET-MAD, which also gave the vibrations, and relaxed with its cell in r²SCAN (our DFT code). The gap with vibrations is from one snapshot, so its difference from the gap at rest is noisy. A gap is at Γ. It passes over one filled level for every 20 anions, and up to as many empty ones that are spread over fewer than ten atoms. The optical permittivity is from r²SCAN in VASP.", "check_against_measurements": {"summary": "This method failed its check, against 20 barriers for holes by photoemission on MoS₂ and WS₂ of one or more layers. A change of insulator was 1.31 eV off (root mean square), where 0.5 was allowed and predicting no change gives 1.28. The values were 1.0 eV off, and the worst, one each of TiO₂ and ZnO, 2.5 eV. Three changes of channel on silica were 0.95 eV off, against 0.57. Six conduction edges by internal photoemission were from 0.4 eV too low to 1.4 eV too high. These figures are from before hydrogen was tethered to the anions in the melt. The channel's gap, which the barrier for electrons subtracts, is unchecked, as are the density, the permittivity and the bonds.", "properties": {}}, "caveats": ["By our own rule, a cell is partly crystallised if its cations' strongest Bragg peak is over half a perfect crystal's. Glassy ones have 0.15 to 0.4 of it, and some lie between.", "The hybrid's gaps of these glasses can miss those of real films by about 2 eV either way. Silica's is 9.9 eV against a measured 8.9 (Afanas'ev and Stesmans, 2000)."], "quench_ps": 14.7, "partly_crystallised": false, "density_g_cm3": 2.512, "optical_permittivity_zz": 2.25, "gap_ev": {"r2scan": 4.926, "hse06": 6.028, "dielectric_dependent_pbe0": 8.756, "dielectric_dependent_pbe0_with_vibrations": 8.315}, "cations": {"Mg": {"anions_around": 5.0, "median_bond_angstrom": 2.048}, "P": {"anions_around": 4.0, "median_bond_angstrom": 1.536}}, "largest_force_left_ev_angstrom": 0.031, "structure_from_learned_potential": {"lattice_angstrom": [[11.777, 0.0, 0.0], [0.0, 11.777, 0.0], [0.0, 0.0, 11.777]], "sites_fractional": [["Mg", 0.6552, 0.6945, 0.1155], ["O", 0.7241, 0.0414, 0.6341], ["Mg", 0.8188, 0.7771, 0.5994], ["O", 0.8248, 0.0995, 0.9625], ["O", 0.0269, 0.366, 0.0164], ["O", 0.6623, 0.8349, 0.6409], ["O", 0.4972, 0.7377, 0.0854], ["Mg", 0.0188, 0.4609, 0.8803], ["O", 0.6636, 0.334, 0.503], ["Mg", 0.7644, 0.4068, 0.3438], ["O", 0.5262, 0.3088, 0.6623], ["O", 0.05, 0.2327, 0.6183], ["O", 0.2027, 0.0767, 0.2486], ["O", 0.7742, 0.924, 0.7927], ["P", 0.2738, 0.1024, 0.8299], ["O", 0.6756, 0.1961, 0.8418], ["O", 0.0577, 0.5914, 0.9835], ["O", 0.6815, 0.4681, 0.8115], ["O", 0.0809, 0.6305, 0.74], ["O", 0.5644, 0.5029, 0.607], ["O", 0.1113, 0.9994, 0.5416], ["O", 0.8208, 0.3069, 0.9412], ["O", 0.104, 0.4526, 0.1929], ["O", 0.6162, 0.5359, 0.0844], ["O", 0.878, 0.5556, 0.839], ["Mg", 0.8605, 0.5334, 0.5257], ["P", 0.5856, 0.4251, 0.1504], ["O", 0.2173, 0.9814, 0.8217], ["Mg", 0.9579, 0.531, 0.1141], ["Mg", 0.8125, 0.9393, 0.9498], ["P", 0.0739, 0.6654, 0.6153], ["O", 0.4573, 0.4169, 0.1208], ["P", 0.1437, 0.281, 0.6887], ["O", 0.5642, 0.9788, 0.7656], ["O", 0.6501, 0.3258, 0.0911], ["O", 0.4554, 0.7319, 0.7211], ["Mg", 0.1936, 0.6877, 0.9874], ["P", 0.785, 0.5209, 0.7536], ["O", 0.3578, 0.5398, 0.7239], ["O", 0.7838, 0.7784, 0.434], ["O", 0.8751, 0.4213, 0.2074], ["Mg", 0.5032, 0.4417, 0.7717], ["Mg", 0.4244, 0.906, 0.7105], ["O", 0.2447, 0.3225, 0.6166], ["P", 0.6906, 0.6927, 0.394], ["O", 0.3175, 0.1037, 0.4733], ["O", 0.6143, 0.4265, 0.274], ["O", 0.3877, 0.7727, 0.2681], ["P", 0.8606, 0.7752, 0.0868], ["O", 0.4537, 0.3767, 0.4732], ["Mg", 0.8993, 0.3002, 0.5793], ["O", 0.9111, 0.8038, 0.9687], ["O", 0.0294, 0.8442, 0.4182], ["Mg", 0.2158, 0.4931, 0.6656], ["Mg", 0.8961, 0.0299, 0.7082], ["Mg", 0.4727, 0.8265, 0.3921], ["P", 0.1319, 0.3744, 0.0923], ["Mg", 0.3345, 0.2711, 0.478], ["Mg", 0.1503, 0.0973, 0.4133], ["O", 0.1107, 0.3876, 0.7572], ["O", 0.7502, 0.6286, 0.6827], ["P", 0.3948, 0.6426, 0.7986], ["Mg", 0.6484, 0.3458, 0.9263], ["Mg", 0.2574, 0.018, 0.0928], ["O", 0.3446, 0.2027, 0.16], ["O", 0.1158, 0.7946, 0.6067], ["O", 0.4836, 0.3185, 0.8875], ["O", 0.932, 0.9027, 0.6011], ["O", 0.1361, 0.25, 0.1521], ["O", 0.581, 0.7149, 0.4653], ["O", 0.1495, 0.5873, 0.548], ["O", 0.841, 0.4384, 0.6672], ["O", 0.4707, 0.9911, 0.3635], ["O", 0.2406, 0.3922, 0.0278], ["O", 0.7452, 0.8403, 0.0777], ["O", 0.5163, 0.1114, 0.5355], ["O", 0.3086, 0.6609, 0.1025], ["Mg", 0.9891, 0.6934, 0.8741], ["O", 0.8105, 0.222, 0.2814], ["P", 0.3809, 0.7672, 0.1401], ["P", 0.5527, 0.383, 0.555], ["P", 0.8031, 0.1938, 0.8759], ["O", 0.3281, 0.8729, 0.0862], ["O", 0.1156, 0.9941, 0.01], ["P", 0.102, 0.939, 0.8963], ["P", 0.8802, 0.1482, 0.3642], ["O", 0.299, 0.1349, 0.9508], ["O", 0.833, 0.6484, 0.0971], ["O", 0.9502, 0.6653, 0.574], ["O", 0.6604, 0.7177, 0.2737], ["O", 0.9347, 0.8151, 0.1833], ["O", 0.0028, 0.9781, 0.8267], ["O", 0.0066, 0.1885, 0.3614], ["O", 0.4104, 0.9208, 0.5473], ["O", 0.2999, 0.6984, 0.8606], ["Mg", 0.5879, 0.6702, 0.6275], ["Mg", 0.4483, 0.5733, 0.0446], ["O", 0.2316, 0.2648, 0.3426], ["O", 0.4817, 0.5843, 0.878], ["P", 0.6756, 0.9458, 0.7083], ["O", 0.739, 0.5741, 0.42], ["Mg", 0.8163, 0.2946, 0.1194], ["O", 0.8746, 0.1859, 0.767], ["Mg", 0.3827, 0.299, 0.0216], ["Mg", 0.8917, 0.8647, 0.332], ["P", 0.0458, 0.8905, 0.5353], ["Mg", 0.5204, 0.1866, 0.7783], ["O", 0.3761, 0.0924, 0.7535], ["O", 0.1836, 0.1886, 0.7793], ["O", 0.8684, 0.0235, 0.3395], ["O", 0.1168, 0.8114, 0.8967], ["Mg", 0.9982, 0.3646, 0.3106], ["P", 0.4296, 0.0336, 0.4781], ["O", 0.8351, 0.1719, 0.4874], ["P", 0.2376, 0.2013, 0.2295], ["Mg", 0.6718, 0.1618, 0.5278], ["O", 0.9107, 0.4028, 0.4462]]}, "structure_after_r2scan": {"lattice_angstrom": [[11.639, 0.076, 0.445], [0.076, 11.592, 0.161], [0.445, 0.161, 11.608]], "sites_fractional": [["Mg", 0.6346, 0.6316, 0.1478], ["O", 0.6512, 0.0734, 0.6689], ["Mg", 0.8111, 0.7806, 0.5868], ["O", 0.8431, 0.1331, 0.9862], ["O", 0.0654, 0.3356, 0.995], ["O", 0.675, 0.8527, 0.6694], ["O", 0.4733, 0.6708, 0.1167], ["Mg", 0.9896, 0.4341, 0.8806], ["O", 0.6665, 0.3607, 0.4786], ["Mg", 0.7599, 0.4114, 0.3284], ["O", 0.5396, 0.3044, 0.6446], ["O", 0.0714, 0.2431, 0.5803], ["O", 0.1901, 0.0773, 0.2743], ["O", 0.7833, 0.9717, 0.8033], ["P", 0.2762, 0.1157, 0.8211], ["O", 0.7004, 0.2103, 0.8503], ["O", 0.0362, 0.5713, 0.9628], ["O", 0.6791, 0.4693, 0.7911], ["O", 0.0848, 0.6417, 0.7102], ["O", 0.5554, 0.5138, 0.608], ["O", 0.0792, 0.0147, 0.564], ["O", 0.8441, 0.3352, 0.9225], ["O", 0.0963, 0.4612, 0.1695], ["O", 0.6318, 0.497, 0.0376], ["O", 0.8717, 0.5628, 0.8158], ["Mg", 0.8592, 0.5429, 0.501], ["P", 0.5882, 0.4095, 0.1345], ["O", 0.2311, 0.9841, 0.8321], ["Mg", 0.949, 0.5445, 0.1144], ["Mg", 0.8537, 0.9645, 0.9601], ["P", 0.0808, 0.6678, 0.5809], ["O", 0.458, 0.3969, 0.126], ["P", 0.1507, 0.2838, 0.6688], ["O", 0.5619, 0.9555, 0.8278], ["O", 0.6498, 0.295, 0.1007], ["O", 0.4369, 0.7358, 0.7463], ["Mg", 0.1517, 0.6775, 0.0222], ["P", 0.7862, 0.5238, 0.7326], ["O", 0.3456, 0.5408, 0.7326], ["O", 0.7843, 0.7911, 0.4161], ["O", 0.8725, 0.4107, 0.1822], ["Mg", 0.5017, 0.436, 0.7685], ["Mg", 0.4283, 0.9147, 0.7383], ["O", 0.2626, 0.3305, 0.61], ["P", 0.6858, 0.7087, 0.3906], ["O", 0.2979, 0.0968, 0.4969], ["O", 0.6197, 0.4623, 0.2462], ["O", 0.3653, 0.7283, 0.3042], ["P", 0.8847, 0.7643, 0.0856], ["O", 0.4538, 0.3977, 0.4681], ["Mg", 0.9113, 0.3084, 0.5567], ["O", 0.8861, 0.7918, 0.9541], ["O", 0.0171, 0.8862, 0.4046], ["Mg", 0.2151, 0.5019, 0.6558], ["Mg", 0.9408, 0.0297, 0.7156], ["Mg", 0.476, 0.811, 0.3778], ["P", 0.1451, 0.3749, 0.0804], ["Mg", 0.3635, 0.2611, 0.4735], ["Mg", 0.1374, 0.1271, 0.4435], ["O", 0.0983, 0.3823, 0.7407], ["O", 0.7494, 0.6301, 0.6552], ["P", 0.3805, 0.6318, 0.8185], ["Mg", 0.6565, 0.3634, 0.9258], ["Mg", 0.2622, 0.9892, 0.1405], ["O", 0.3454, 0.1668, 0.1509], ["O", 0.1235, 0.7996, 0.5631], ["O", 0.4978, 0.3106, 0.8849], ["O", 0.9279, 0.887, 0.6176], ["O", 0.1492, 0.2597, 0.1663], ["O", 0.5856, 0.7297, 0.484], ["O", 0.1632, 0.5858, 0.5191], ["O", 0.8493, 0.4409, 0.6467], ["O", 0.4307, 0.971, 0.3639], ["O", 0.266, 0.4048, 0.0308], ["O", 0.8489, 0.8813, 0.1393], ["O", 0.5003, 0.1352, 0.4783], ["O", 0.2669, 0.6467, 0.137], ["Mg", 0.9885, 0.6857, 0.8521], ["O", 0.7952, 0.232, 0.2926], ["P", 0.3615, 0.728, 0.1744], ["P", 0.5531, 0.4004, 0.5434], ["P", 0.8265, 0.2116, 0.877], ["O", 0.3444, 0.8498, 0.1235], ["O", 0.1379, 0.9738, 0.0352], ["P", 0.1185, 0.9356, 0.916], ["P", 0.8622, 0.1549, 0.3742], ["O", 0.2801, 0.1702, 0.9343], ["O", 0.8036, 0.663, 0.1169], ["O", 0.9584, 0.6689, 0.5409], ["O", 0.6306, 0.7418, 0.2793], ["O", 0.0007, 0.7244, 0.1298], ["O", 0.0128, 0.9904, 0.8649], ["O", 0.9915, 0.1901, 0.3623], ["O", 0.4313, 0.9393, 0.5735], ["O", 0.2862, 0.6645, 0.9061], ["Mg", 0.5794, 0.6813, 0.6465], ["Mg", 0.3868, 0.5397, 0.0467], ["O", 0.2571, 0.2643, 0.3425], ["O", 0.4735, 0.5661, 0.8823], ["P", 0.6691, 0.9622, 0.7431], ["O", 0.7385, 0.5875, 0.3956], ["Mg", 0.8177, 0.272, 0.1142], ["O", 0.9066, 0.1871, 0.7699], ["Mg", 0.39, 0.2786, 0.0161], ["Mg", 0.8877, 0.8851, 0.3058], ["P", 0.0349, 0.8993, 0.5294], ["Mg", 0.5482, 0.1832, 0.7809], ["O", 0.3903, 0.1015, 0.7523], ["O", 0.1789, 0.1736, 0.748], ["O", 0.8396, 0.0318, 0.3499], ["O", 0.1171, 0.8071, 0.9015], ["Mg", 0.9958, 0.3587, 0.2848], ["P", 0.4153, 0.0319, 0.4786], ["O", 0.8197, 0.178, 0.5031], ["P", 0.2442, 0.1937, 0.2366], ["Mg", 0.6469, 0.1834, 0.5352], ["O", 0.9116, 0.4121, 0.4201]]}, "run_times": ["r²SCAN and HSE06 on the channel in our DFT code, 2 runs (3 to 12 atoms): 22 to 28 s each on 16 vCPUs (AMD EPYC, Intel Xeon).", "melt, quench and vibrations of the glass with PET-MAD, 6 runs (117 atoms): 2,552 to 2,746 s each on 4 vCPUs (AMD EPYC).", "r²SCAN relaxation of the glass in our DFT code, 6 runs (117 atoms): 123 to 1,277 s each on 16 vCPUs (AMD EPYC, Intel Xeon).", "levels of the glass in our DFT code, once with HSE06 and twice with dielectric-dependent PBE0, 6 runs (117 atoms): 252 to 378 s each on 16 vCPUs (AMD EPYC, Intel Xeon).", "melt and quench of the film with PET-MAD, 16 runs (142 atoms): 2,325 to 3,486 s each on 4 vCPUs (AMD EPYC).", "relaxation of the sheet on the film with PET-MAD and D3, 16 runs (178 atoms): 477 to 823 s each on 4 vCPUs (AMD EPYC, Intel Xeon).", "r²SCAN+rVV10 relaxation of the stack in our DFT code, 16 runs (178 atoms): 69 to 253 s each on 16 vCPUs (AMD EPYC, Intel Xeon)."]}